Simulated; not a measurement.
{"formula": "Cs2ThPuS4", "space_group": "P2/m", "property": "Bader charges", "method": {"name": "r²SCAN+rVV10, with Bader's analysis of the density", "program": "our DFT code", "known_error": "In our tests on over 100 crystals, our DFT code's and VASP's mean charges of an element differed by 0.01 e in the median, and by about 0.3 e at most, in perchlorates, where our DFT code's match a calculation with all the electrons."}, "notes": ["A Bader charge is not an oxidation state: in a salt it's usually smaller, and in an alloy it also counts how the atoms share the space.", "Our own script averages the atoms' charges, and gives any maximum of the density on a bond between two like atoms of a non-metal or metalloid to those atoms.", "Electrons between the atoms, as in an electride, count as an atom's unless the density has a maximum there.", "The values leave out spin–orbit coupling.", "The remaining notes are on the crystal's structure and ground state.", "A partly filled 5f shell has several states in r²SCAN, and a calculation can end in one that is up to 0.1 eV per atom above the lowest, with another gap and another ranking of the magnetic orders. In our tests, r²SCAN's volumes for metals with moments on plutonium ran from 6% too small to 10% too large.", "The ground state's moments on plutonium are the spins alone, without the orbital moments that spin–orbit coupling brings. The real moments on plutonium, and their order, may be quite different, and in many such metals they vanish.", "DFT can miss strong correlation in the 5f bands of plutonium, so the real states at the Fermi level may be quite different.", "r²SCAN+rVV10 can give a metal moments that are too large, or that the real one lacks, and can choose the wrong order."], "caution": "The crystal's structure or ground state is in some doubt; see the notes after the results.", "values": {"mean_charges_e": {"Cs": 0.75, "Th": 2.28, "Pu": 1.64, "S": -1.36}, "mean_basin_volumes_Å3": {"Cs": 36.4, "Th": 21.8, "Pu": 22.2, "S": 31.7}}, "structure": {"cell": {"a": 7.244, "b": 4.185, "c": 8.391, "beta": 106.66}, "sites": [["Cs", "1a", 0, 0, 0], ["Cs", "1e", 0.5, 0.5, 0], ["Th", "1f", 0, 0.5, 0.5], ["Pu", "1g", 0.5, 0, 0.5], ["S", "2m", 0.2245, 0, 0.6883], ["S", "2n", 0.2634, 0.5, 0.3139]], "relaxed_in": "r²SCAN+rVV10", "starting_structure": "a calculated one from the Alexandria database"}, "ground_state": {"method": "r²SCAN+rVV10", "program": "our DFT code", "energy_above_hull_meV_per_atom": 26, "magnetic_order": "antiferromagnetic"}, "notes_on_the_results": {"notes": ["The remaining notes are on the crystal's structure and ground state.", "Spin–orbit coupling takes the ground state's density of states at the Fermi level from 0.40 to 0.66 per eV per atom. So large a change may come from a sharp peak, and is then unreliable."]}, "run_times": {"this_property": ["Our DFT code, r²SCAN+rVV10 single point with Bader charges (16 atoms, 180 k-points, spin-polarised): 4.1 min on 16 vCPUs (Intel Xeon)."]}}